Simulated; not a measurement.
{"formula": "Os2Al3", "space_group": "I4/mmm", "property": "orbital make-up of the electronic states", "method": {"name": "r²SCAN, with Löwdin's projections of the states", "program": "our DFT code", "known_error": "In our tests on 61 crystals, our DFT code and VASP agreed within 0.05 eV on a centre and 1 point on a share nine times in ten, but another choice of orbitals often changes a share by 10 to 60% of itself, and typically moves a centre by 0.1 eV, or by 0.3 for an early metal's d and 0.7 for a metal's p."}, "notes": ["Our DFT code projects the states on free atoms' orbitals, made orthogonal by Löwdin's method, and our own script averages over energy, so counts and shares are approximate.", "A shell's centre is the mean energy of the middle 80% of its filled states, over all its element's atoms, and its marks are the means around their 10% and 90% points. Its count includes its share of the bonds, so a formally empty shell has one too.", "Energies are from the Fermi level, and states are counted down to −12 eV, or −17 for Al 3p. A shell may have gaps between its marks, so its centre is a mean and needn't be a level. Weight in a distant band can pull a mark far out, and the centre too.", "Densities of states are of both spins, and are converged to about 5%, except beside narrow peaks and in dips. Those at the Fermi level are averaged over about 0.1 eV, so beside a steep edge they take in its tail.", "The rest of the states lies in shells that aren't named, such as most elements' outer s, or in no orbital, as between the atoms. Most metals' empty p shells aren't projected on, so their neighbours' counts and shares take in part of that weight.", "These states are calculated without spin–orbit coupling, which would split Os 5d."], "structure": {"cell": {"a": 3.106, "c": 14.168}, "sites": [["Os", "4e", 0, 0, 0.3933], ["Al", "2a", 0, 0, 0], ["Al", "4e", 0, 0, 0.1958]], "relaxed_in": "r²SCAN", "starting_structure": "a calculated one from the Materials Project"}, "values": {"filled_shells": {"Os 5d": {"electrons_per_atom": 7.4, "centre_eV": -2.45, "lower_mark_eV": -5.3, "upper_mark_eV": -0.6}, "Al 3p": {"electrons_per_atom": 2.1, "centre_eV": -4.27, "lower_mark_eV": -8.4, "upper_mark_eV": -1.1}}, "states_at_the_fermi_level_per_eV_per_atom": 0.29, "mean_states_per_eV_per_atom_in_ranges_from_the_fermi_level": {"−1.5 to 0 eV": 0.75, "−0.3 to 0 eV": 0.49, "0 to 0.3 eV": 0.25, "0 to 1.5 eV": 0.13}, "shares_at_the_fermi_level_percent": {"Os 5d": 59, "Al 3p": 30, "the rest": 11}, "states_at_the_fermi_level_per_eV_per_atom_of_its_element": {"Os 5d": 0.44, "Al 3p": 0.15}}, "ground_state": {"method": "r²SCAN", "program": "our DFT code", "energy_above_hull_meV_per_atom": 12, "magnetic_order": "none"}, "notes_on_the_results": {"notes": ["Within 1.5 eV of the Fermi level the density of states, per eV and atom and averaged over about 0.1 eV, is highest (1.08) at the lower end of that range. Within 1.5 eV of the Fermi level it is lowest (0.004) at the upper end of that range.", "The remaining notes are on the crystal's structure and ground state.", "Spin–orbit coupling takes the ground state's density of states at the Fermi level from 0.29 to 0.36 per eV per atom."]}, "run_times": {"this_property": ["Our DFT code, r²SCAN single point with density of states (5 atoms, 12×12×12 k-mesh, 22×22×22 k-mesh for the density of states): 9 s on 16 vCPUs (AMD EPYC)."]}}